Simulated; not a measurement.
{"formula": "TiBr4", "space_group": "Pa-3", "property": "relaxed structure and ground state", "method": {"name": "B3LYP", "program": "dft", "in_general": "The crystal is relaxed with density functional theory in a plane-wave PAW code, using B3LYP, a hybrid functional that was fitted to molecules, with a fifth of exact exchange, with spin. DFT starts from a learned potential's guess (PET-MAD or PET-OMat) where that lies near the starting structure, and from the starting structure too where the guess goes far. A few collinear magnetic orders are tried wherever a moment survives, and the relaxation keeps the starting symmetry unless such an order lowers it. All this is at 0 K, for perfectly ordered crystals, without zero-point energy, spin–orbit coupling, a Hubbard U or long-range dispersion forces. Here r²SCAN relaxes each crystal first and searches its magnetic orders. B3LYP then relaxes it again on a coarser k-mesh, and its energy is corrected to the usual mesh by the change that r²SCAN shows between the two. In HSE06, where we tested it, that leaves an error of about 2 meV per atom in an insulator, and up to 20 in a metal. Where both functionals give a crystal no moments and a gap of over 0.15 eV, and r²SCAN shows that the coarser mesh displaces its structure, that is corrected in the same way."}, "caution": "Some of these results are doubtful; see the notes after them.", "structure": {"cell": {"a": 19.178}, "sites": [["Ti", "8c", 0.1417, 0.1417, 0.1417], ["Br", "8c", 0.212, 0.212, 0.212], ["Br", "24d", 0.0636, 0.2115, 0.0799]], "relaxed_in": "B3LYP", "starting_structure": "a measured one from the Crystallography Open Database", "before_relaxation": {"space_group": "Pa-3", "cell": {"a": 11.258}, "sites": [["Ti", "8c", 0.1311, 0.1311, 0.1311], ["Br", "8c", 0.248, 0.248, 0.248], ["Br", "24d", 0.0094, 0.2482, 0.0165]]}}, "values": {"volume_Å3_per_atom": 176.34, "density_g_per_cm3": 0.69, "band_gap_eV": 4.54, "least_direct_gap_eV": 4.54, "magnetic_order": "none"}, "measured": ["The calculation began from the structure of COD 1535632 (Zhurnal Neorganicheskoi Khimii 35, 882, 1990)."], "notes_on_the_results": {"notes": ["Relaxed TiBr₄: space group Pa-3, 40 atoms in the primitive cell, 176.34 Å³ per atom, 0.69 g/cm³", "Neighbours: Ti has 4 Br at 2.33 Å [TiBr₄ tetrahedron]. Br1 has 1 Ti at 2.33 Å. Br2 has 1 Ti at 2.33 Å.", "The strongest bonds, judged by their lengths, form separate TiBr₄ groups, and the shortest contact between those is Br–Br at 7.75 Å.", "Formation energy: −1.477 eV per atom, from hcp Ti (space group P6_3/mmc) and solid Br₂ (space group Cmce).", "Magnetism: no moments.", "r²SCAN had relaxed the crystal to 37.87 Å³ per atom.", "Band gap (B3LYP): 4.54 eV, direct, at Γ. On this structure r²SCAN's gap is 3.34 eV, and direct."], "on_the_method": {"caveats": ["Its layers, chains or molecules are all but unbound in this functional, so its volume probably depends on where the relaxation stopped."]}}, "run_times": {"this_calculation": ["The learned potential PET-MAD, first guess at the structure, which DFT may not use (40 atoms): 17 s on 4 vCPUs (AMD EPYC).", "r²SCAN single point, 2 runs (40 atoms, 2×2×2 k-mesh): 19 s and 38 s (spin-polarised) on 16 vCPUs.", "r²SCAN single point (40 atoms, 1 k-point): 31 s on 4 vCPUs (AMD EPYC).", "r²SCAN relaxation, 2 runs (40 atoms): 9 s (32 k-points, 2 steps) and 10 s (2×2×2 k-mesh, 5 steps) on 16 vCPUs (AMD EPYC).", "B3LYP relaxation, 2 runs (40 atoms): 44 s (1 k-point, 2 steps) and 5.8 min (4 k-points, 19 steps) on 32 vCPUs (AMD EPYC).", "r²SCAN single point with band energies, 2 runs (40 atoms, 4 k-points): 26 s (bands at 3 k-points) and 99 s (bands at 24 k-points) on 16 vCPUs (AMD EPYC).", "B3LYP single point (40 atoms, 1 k-point): 20 s on 32 vCPUs (AMD EPYC).", "Together these used 4.6 vCPU-hours."]}}